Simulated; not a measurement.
{"formula": "HoNiBi", "space_group": "F-43m", "property": "Seebeck coefficient against doping and temperature", "of": {"carriers": "electrons"}, "method": {"name": "Boltzmann equation at a constant relaxation time, on HSE06's bands without spin–orbit coupling, as our own script fitted them to its levels and r²SCAN's", "program": "Our DFT code and BoltzTraP2 26.3.1", "known_error": "In our tests on 16 doped crystals with gaps under 1 eV in r²SCAN, it missed 66 measured coefficients by 20 μV/K in the median, and nine in ten by under 70. Those tests were with spin–orbit coupling."}, "notes": ["BoltzTraP2 interpolated the bands from 172 k-points that symmetry leaves distinct, and misses further points near the edges by about 2 meV.", "In an intermetallic compound of a transition metal, HSE06 can make the gap far too wide.", "The undoped values hang on the gap, and the coefficient above all on the assumption that electrons and holes have the same relaxation time. At 300 K they hold only for a perfect crystal, since a real one's defects can outnumber so few carriers.", "Each mass is that of one parabolic band with as many electrons and the same conductivity or Seebeck coefficient. Those are of the electrons alone, and count the undoped crystal's own among them.", "While one sign of carrier conducts, the coefficient depends on how the relaxation time changes with energy, and not on its length. The second set of values has scattering in proportion to the density of states, which in doped crystals missed measurements by more, nearly always falling short, and sometimes had the wrong sign.", "The highest power factor is sought among the dopings of 10¹⁷ to 10²¹ per cm³ that give the coefficient the carriers' own sign, and leave the Fermi level within 0.5 eV of the gap.", "Doping only moves the Fermi level in the static crystal's bands, which is crude at 10²¹ per cm³. Phonon drag and polarons are left out, and whether the crystal can be so doped or so heated isn't calculated.", "The remaining notes are on the crystal's structure and ground state.", "Ho is calculated as trivalent, with its 4f electrons held in the core, so their moment and levels are left out. Its PAW file is pslibrary's, regenerated with an added f projector that was set by agreement with VASP.", "Without spin–orbit coupling, the gap in r²SCAN of a compound of Pb, Bi or Po can be far wider than the real one, as it is in PbTe and Bi₂Te₃.", "The ground state's values with spin–orbit coupling are our DFT code's without it, plus the changes that VASP finds in r²SCAN, since our DFT code can't add it with our PAW files that hold 4f electrons in the core."], "caution": "Some of these results are doubtful; see the notes after them.", "values": {"net_doping_per_cm3": [1e+18, 1e+19, 1e+20, 1e+21], "seebeck_coefficient_microvolt_per_K": {"300 K": [-544, -374, -182, -44], "600 K": [32, -240, -251, -85], "900 K": [31, -29, -250, -118]}, "seebeck_coefficient_with_scattering_by_density_of_states_microvolt_per_K": {"300 K": [-413, -345, -159, -31], "600 K": [238, 52, -214, -64], "900 K": [170, 150, -124, -91]}, "conductivity_over_relaxation_time_1e18_per_ohm_m_s": {"300 K": [0.064, 0.62, 6.2, 61], "600 K": [0.78, 0.93, 6.2, 61], "900 K": [3.4, 3.3, 6.8, 60]}, "undoped_seebeck_coefficient_microvolt_per_K": {"300 K": 156, "600 K": 68, "900 K": 37}, "undoped_seebeck_coefficient_with_scattering_by_density_of_states_microvolt_per_K": {"300 K": 461, "600 K": 247, "900 K": 172}, "undoped_conductivity_over_relaxation_time_1e18_per_ohm_m_s": {"300 K": 0.019, "600 K": 0.8, "900 K": 3.4}, "undoped_carriers_of_each_sign_per_cm3": {"300 K": 9.8e+16, "600 K": 4.5e+18, "900 K": 2e+19}, "fermi_level_above_the_conduction_band_bottom_eV": {"300 K": [-0.11, -0.05, 0.02, 0.21], "600 K": [-0.19, -0.14, -0.02, 0.2], "900 K": [-0.21, -0.19, -0.08, 0.19]}, "conductivity_mass_in_electron_masses": {"300 K": [0.46, 0.46, 0.45, 0.46], "600 K": [0.45, 0.45, 0.45, 0.46], "900 K": [0.46, 0.46, 0.46, 0.47]}, "seebeck_mass_in_electron_masses": {"300 K": [1.8, 1.8, 1.8, 1.5], "600 K": [1.7, 1.7, 1.6, 1.5], "900 K": [1.6, 1.6, 1.6, 1.5]}, "highest_power_factor_over_relaxation_time_1e10_W_per_m_K2_s": {"300 K": 21, "600 K": 51, "900 K": 86}, "doping_at_that_power_factor_per_cm3": {"300 K": 2e+20, "600 K": 4e+20, "900 K": 7e+20}, "seebeck_coefficient_at_that_power_factor_microvolt_per_K": {"300 K": -149, "600 K": -147, "900 K": -144}, "gap_of_these_bands_eV": 0.3}, "structure": {"cell": {"a": 6.407}, "sites": [["Ho", "4a", 0, 0, 0], ["Ni", "4c", 0.25, 0.25, 0.25], ["Bi", "4b", 0.5, 0.5, 0.5]], "relaxed_in": "r²SCAN", "starting_structure": "a calculated one from the Materials Project"}, "ground_state": {"method": "r²SCAN", "program": "our DFT code", "energy_above_hull_meV_per_atom": 0, "magnetic_order_without_4f_moments": "none"}, "notes_on_the_results": {"notes": ["The bands are r²SCAN's, corrected by a fit to HSE06's own levels at 58 k-points. Near the edges the fit misses a point that is left out of it by about 1 meV, on average.", "The bands have a gap of 0.30 eV, against a gap of 0.30 eV in r²SCAN. The 4f electrons of Ho are held in the core. That leaves out their moments, which would scatter the carriers, and their levels, which may lie in the gap and trap them.", "Within 0.3 eV of their bottom, the conduction bands have minima at X (3 valleys). Valleys with a barrier of under 15 meV between them count as one.", "These bands leave out spin–orbit coupling, which our DFT code can't give with the PAW files that we made to hold 4f in the core. It would change the coefficient wherever it splits or moves a band's edge. In VASP's r²SCAN, the bands have a gap of 0.24 eV with it, and a gap of 0.30 eV without.", "The undoped crystal's own electrons and holes change the coefficient by 10 μV/K or more up to 10¹⁸ per cm³ at 300 K, up to 10¹⁹ at 600 K and up to 10²⁰ at 900 K, and the second set's often at heavier doping and lower temperature too. Those values, of which some even have their sign reversed, hang on the gap, and on giving electrons and holes the same relaxation time.", "The remaining notes are on the crystal's structure and ground state.", "The ground state's band edges weren't searched for again with spin–orbit coupling, so its gap with that may be too wide."]}, "run_times": {"this_property": ["Our DFT code, r²SCAN single point with band energies, 5 runs (3 atoms, 7×7×7 k-mesh): from 5 s (bands at 29 k-points) to 8 s (bands at 79 k-points) on 4 vCPUs (AMD EPYC), summing to 30 s.", "Gaussian-process model of a hybrid's correction to the bands, 3 runs: 1 to 2 s each on 4 vCPUs (AMD EPYC), summing to 4 s.", "Our DFT code, HSE06 single point with band energies, 2 runs (3 atoms, 5×5×5 k-mesh, light settings): 64 s (bands at 20 k-points) and 68 s (bands at 28 k-points) on 16 vCPUs (AMD EPYC).", "BoltzTraP2, band interpolation and Boltzmann transport (3 atoms, 4 bands, 172 irreducible k-points): 11 s on 4 vCPUs (AMD EPYC).", "BoltzTraP2, band interpolation and search for valleys (3 atoms, 4 bands, 172 irreducible k-points): 9 s on 4 vCPUs (AMD EPYC).", "Together these used 39 vCPU-minutes."]}}